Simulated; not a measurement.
{"formula": "Li3TaO4", "space_group": "C2/c", "property": "point defect", "of": {"defect": "Ti on Ta's site"}, "method": {"name": "HSE06 supercell at one k-point, with the atoms held where r²SCAN left them after a search in PBEsol, and corrected for its size", "program": "VASP 6.6.1, with our DFT code for the band gap and the permittivities, and pydefect 0.10.1 for the correction", "known_error": "Only two deep acceptors' levels were checked, which were 0.06 and 0.13 eV deeper than measured; it binds localised holes less deeply than our study in r²SCAN, by up to 2 eV in the widest gaps."}, "notes": ["Charges from +3 to −2 were calculated, in a supercell of 128 atoms whose images lie 9.3 Å apart. There, at one mean-value k-point, away from Γ, VASP relaxed 15 defect structures with PBEsol, and then, with r²SCAN, the best at each charge that the defect held. A relaxation stops, often at its first step in the second functional, once it is predicted to gain under 4 meV more in the first or 8 meV in the second, and that gain is counted. One that runs out of steps may have up to 50 meV left. The size correction (after Kumagai and Oba) uses a static permittivity of 14 to 21 by axis.", "Where Ti has a partly filled d or f shell, its levels are less sure, since its structures and spins are r²SCAN's, and a hybrid too can misplace such a shell.", "This Ti has no valence electron left to give once the defect's charge is −1, so at +1 the further holes are on the host's atoms, some of which may have formed a new bond. Only the nearest neighbours are listed, so longer bonds may be left out.", "The remaining notes are on the crystal's structure and ground state.", "In a wide-gap oxide of Ti, V, Nb, Ta, Mo or W, the gap in r²SCAN is typically 0 to 15% below the measured edge of absorption, by our tests."], "caution": "Some of these results are doubtful; see the notes after them.", "structure": {"cell": {"a": 8.478, "b": 8.494, "c": 9.28, "beta": 117.06}, "sites": [["Li", "8f", 0.0413, 0.1023, 0.1251], ["Li", "8f", 0.1809, 0.3767, 0.3637], ["Li", "8f", 0.1869, 0.1186, 0.8862], ["Ta", "8f", 0.0796, 0.3583, 0.6248], ["O", "8f", 0.0578, 0.3904, 0.1126], ["O", "8f", 0.0606, 0.1372, 0.6179], ["O", "8f", 0.1657, 0.3762, 0.8625], ["O", "8f", 0.1956, 0.1249, 0.3678]], "relaxed_in": "r²SCAN", "starting_structure": "a measured one from the Crystallography Open Database"}, "values": {"host_band_gap_eV": 6.21, "stable_charges": [1, -1, -2], "further_charges_may_be_stable": true, "transition_levels": [{"charges": "+1/-1", "above_valence_band_eV": 1.25, "below_conduction_band_eV": 4.96}, {"charges": "-1/-2", "above_valence_band_eV": 5.55, "below_conduction_band_eV": 0.66}]}, "ground_state": {"method": "r²SCAN", "program": "our DFT code", "energy_above_hull_meV_per_atom": 0, "magnetic_order": "none"}, "notes_on_the_results": {"notes": ["VASP then ran HSE06 on six of the defect's structures and on the perfect cell, with the atoms held. Those are the states that were stable in r²SCAN or might become so, and the hybrid hasn't tested any other charge. The valence-band top is the perfect cell's highest level, moved by r²SCAN's step from its k-point to the true top, and the gap of 6.2 eV is HSE06's by our DFT code. These values leave out spin–orbit coupling, which narrows the ground state's gap by 0.05 eV.", "A charge of +2 isn't counted, since in r²SCAN the last carrier at +2 lies on the host, and is repelled by the defect.", "As the Fermi level rises through the gap, the defect's charge seems to go from +2 to +1, then −1, then −2. (+2/+1) isn't settled, and came out 0.76 eV above the valence-band top and 5.45 eV below the conduction-band bottom. (+1/−1) lies 1.25 eV above the valence-band top and 4.96 eV below the conduction-band bottom. It takes more than one electron at once (negative U), and there the charge 0 lies 0.32 eV higher. (−1/−2) lies 5.55 eV above the valence-band top and 0.66 eV below the conduction-band bottom.", "Counting from the valence-band top, the study from r²SCAN's energies, in the same gap, has (+2/+1) at 0.76 eV; (+1/0) unsettled at 0.86 eV; (0/−1) at 1.42 eV; (−1/−2) at 5.73 eV. That study's energy at a charge of 0 isn't plain r²SCAN's, whose self-interaction tends to spread a carrier. The trapped hole's energy is taken from its orbital, as calculated in the same structure without that carrier. Not all of that study's levels are settled.", "At a charge of −1, it has 6 O at 1.82 to 2.20 Å, where Ta had 6 O at 1.88 to 2.14 Å. At a charge of −2, with one unpaired electron and 81% of the atoms' spin on one Ti, it has 6 O at 1.87 to 2.22 Å, where Ta had 6 O at 1.88 to 2.14 Å. At a charge of +1, it has 6 O at 1.89 to 1.96 Å, where Ta had 6 O at 1.88 to 2.14 Å, and lies 0.5 Å off the site. At a charge of +2, with one unpaired electron and 90% of the atoms' spin on two O, it has 6 O at 1.84 to 2.07 Å, where Ta had 6 O at 1.88 to 2.14 Å, and lies 0.5 Å off the site, and 2 O atoms have moved 0.8 Å off their sites.", "At a charge of +2, HSE06 leaves a force of 0.8 eV/Å, net of any in the perfect cell, on an atom, so that state might gain up to some tenths of an eV by relaxing. With self-interaction taken out, the study in r²SCAN traps a hole 1.42 eV from the valence-band top, at a charge of 0. Methods can differ by half an eV or more on such a carrier, even on one structure.", "In the study in r²SCAN, the last electron at a charge of −2 is bound hardly more deeply, if at all, than one that traps itself in the perfect crystal, which gains 1.01 eV with its self-interaction avoided. So it may belong or pass to the host, and that charge may not be stable. In such a compound of Ta, HSE06's gap may be too wide as well as too narrow, and the levels' depths err with it."]}, "run_times": {"this_property": ["Our DFT code, r²SCAN single point (32 atoms, 32 k-points): 11 s on 4 vCPUs (AMD EPYC).", "Our DFT code, HSE06 single point with band energies (32 atoms, 18 k-points, bands at 3 k-points): 64 s on 16 vCPUs (AMD EPYC).", "Our DFT code, r²SCAN single point with band energies (32 atoms, 72 k-points, bands at 4 k-points): 7 s on 16 vCPUs (AMD EPYC).", "Our DFT code, r²SCAN DFPT Γ-point phonons, permittivity and Born charges with their ground state (32 atoms, 32 k-points, further k-points of its own for the field's response): 52 s on 16 vCPUs (AMD EPYC).", "pydefect, finite-size charge corrections, 30 runs: 2 to 7 s each on 4 vCPUs, summing to 1.8 min.", "Its runs, timed or not, include those on the perfect crystal, and the semilocal search for the defect's structures."]}}